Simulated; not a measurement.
{"formula": "YMgPdAu", "space_group": "F-43m", "property": "Mössbauer parameters", "of": {"nucleus": "197Au"}, "method": {"name": "r²SCAN", "program": "dft", "known_error": "In our tests on ten salts, and no alloy, its splittings missed the measured ones by 0.4 mm/s on average, and by as much where they were small."}, "notes": ["The parameters are for atoms at rest. They are calculated with harder PAW data than usual. Velocities are for the γ ray of 77.3 keV.", "The line was fitted to shifts from −1.47 to +2.45 mm/s, so one outside that range may be further off.", "The values leave out spin–orbit coupling."], "values": {"sites": {"Au": {"isomer_shift_mm_per_s": null, "quadrupole_splitting_mm_per_s": 0}}}, "structure": {"cell": {"a": 6.81}, "sites": [["Y", "4a", 0, 0, 0], ["Mg", "4b", 0.5, 0.5, 0.5], ["Pd", "4c", 0.25, 0.25, 0.25], ["Au", "4d", 0.75, 0.75, 0.75]], "relaxed_in": "r²SCAN", "starting_structure": "a calculated one from the Alexandria database"}, "ground_state": {"method": "r²SCAN", "program": "dft", "energy_above_hull_meV_per_atom": 46, "magnetic_order": "none"}, "notes_on_the_results": {"notes": ["At Au the isomer shift comes out as +6.01 mm/s.", "By Löwdin's projections, Au's d orbitals hold 9.66 electrons. These counts move charge from anions to cations, so they compare only between sites with like neighbours, and to about 0.03 electron.", "The isomer shift is against a source in Pt, from the density at the nucleus by a straight line that is fitted to the measured shifts of 12 sites. It misses those by nearly a fifth of their range, so the shift isn't given as a value."]}, "run_times": {"this_property": ["r²SCAN single point with electric field gradients, 2 runs (4 atoms, 800 eV cutoff): 24 s (17×17×17 k-mesh) and 54 s (23×23×23 k-mesh) on 4 vCPUs (AMD EPYC).", "r²SCAN single point (4 atoms, 14×14×14 k-mesh): 13 s on 4 vCPUs (AMD EPYC).", "Together these used 6.1 vCPU-minutes."]}}